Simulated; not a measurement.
{"formula": "ScZrSi", "space_group": "P-62m", "property": "magnetic ground state among collinear orders", "method": {"name": "r²SCAN", "program": "dft", "known_error": "On metals with no moment on V to Ni or in an f shell in our tests, it told rightly whether a magnet has a net moment or is an antiferromagnet in 4 of 7, gave moments to 7 of 18 that have no magnetic order, and made weak magnets' moments several times too large. Its competing phases and elements may have used any of our builds. Put on one zero, their energies agreed within 0.13 meV per atom in nine of ten, but about one magnetic run in fifty ended in another state."}, "notes": ["The moments are spins alone, and a site's is that within a sphere whose radius is about 0.4 of its atom's shortest bond."], "caution": "Some of these results are doubtful; see the notes after them.", "values": {"magnetic_order": "antiferromagnetic", "kind_of_order_is_decided_in_this_method": true, "net_moment_μB_per_formula_unit": 0.0, "site_moments_μB": {"Zr": [0.4, -0.4, 0.35, -0.35]}, "list_of_orders": [{"order": "the ground state's order (spins opposed in all of the Zr–Zr pairs at 3.78 Å, 2/3 at 3.87 Å, 2/3 at 5.13 Å and none at 7.35 Å)", "energy_meV_per_magnetic_atom": -12.2}, {"order": "spins opposed in all of the Zr–Zr pairs at 3.78 Å, 2/3 at 3.87 Å, none at 5.13 Å and 2/3 at 7.35 Å", "energy_meV_per_magnetic_atom": -3.0}, {"order": "parallel spins (0.2 μB on Zr)", "energy_meV_per_magnetic_atom": 0}, {"order": "spins opposed in all of the Zr–Zr pairs at 3.78 Å, none at 3.87 Å, none at 5.13 Å and none at 7.35 Å (0.2 μB on Zr)", "energy_meV_per_magnetic_atom": 2.1}]}, "structure": {"cell": {"a": 7.342, "c": 3.796}, "sites": [["Sc", "3f", 0.2594, 0, 0], ["Zr", "3g", 0.5945, 0, 0.5], ["Si", "1b", 0, 0, 0.5], ["Si", "2c", "1/3", "2/3", 0]], "relaxed_in": "r²SCAN", "starting_structure": "a calculated one from the Alexandria database"}, "ground_state": {"method": "r²SCAN", "program": "dft", "energy_above_hull_meV_per_atom": 62}, "notes_on_the_results": {"notes": ["By their coarse meshes of k-points, the list's energies can be several meV off.", "Spins are opposed in all of the Zr–Zr pairs at 3.80 Å and in 2/3 at 3.86 Å. DFT often gives a metal weak moments that the real one lacks, so this one's may not be real.", "This is the lowest state found from seven collinear starts. The list's distances and energies, per Zr, are from rougher runs with fewer k-points, on the structure relaxed from parallel spins. With the two compared states relaxed and with the full k-points, this state lies 14.6 meV per Zr below parallel spins. The list leaves out further states, from +8.2 up."]}}